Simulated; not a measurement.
{"formula": "CsAsSe2", "space_group": "Pbca", "property": "point defect", "of": {"defect": "Se on As's site"}, "method": {"name": "HSE06 supercell at one k-point, with the atoms held where r²SCAN+rVV10 left them after a search in PBEsol, and corrected for its size", "program": "VASP 6.6.1, with our DFT code for the band gap and the permittivities, and pydefect 0.10.1 for the correction", "known_error": "This sort of defect wasn't checked systematically, but donors' levels deeper than 0.1 eV were 0.3 eV from measured ones on average, and anion vacancies' 0.5 eV; it binds localised holes less deeply than our study in r²SCAN, by up to 2 eV in the widest gaps."}, "notes": ["Charges from +1 to −1 were calculated, in a supercell of 64 atoms whose images lie 11.8 Å apart. There, at one mean-value k-point, away from Γ, VASP relaxed eleven defect structures with PBEsol, and then, with r²SCAN+rVV10, the best at each charge that the defect held. A relaxation stops, often at its first step in the second functional, once it is predicted to gain under 4 meV more in the first or 8 meV in the second, and that gain is counted. One that runs out of steps may have up to 50 meV left. The size correction (after Kumagai and Oba) uses a static permittivity of 6.9 to 9.1 by axis.", "Only the nearest neighbours are listed, so longer bonds may be left out.", "The remaining notes are on the crystal's structure and ground state.", "A real form can lie above another if it is made at high pressure or temperature. DFT can also misrank two forms, as r²SCAN puts rutile above anatase, and hcp Co above bcc.", "The gap in r²SCAN+rVV10 is typically 20 to 30% too narrow, by our tests."], "caution": "Some of these results are doubtful; see the notes after them.", "structure": {"cell": {"a": 6.806, "b": 9.651, "c": 16.533}, "sites": [["Cs", "8c", 0.1352, 0.1953, 0.0767], ["As", "8c", 0.2379, 0.0294, 0.2847], ["Se", "8c", 0.0155, 0.6323, 0.7153], ["Se", "8c", 0.1353, 0.029, 0.4184]], "relaxed_in": "r²SCAN+rVV10", "starting_structure": "a measured one from the Crystallography Open Database"}, "values": {"host_band_gap_eV": 2.0, "stable_charges": [1, 0, -1], "transition_levels": [{"charges": "+1/0", "above_valence_band_eV": 0.6, "below_conduction_band_eV": 1.4}, {"charges": "0/-1", "above_valence_band_eV": 0.76, "below_conduction_band_eV": 1.24}]}, "ground_state": {"method": "r²SCAN+rVV10", "program": "our DFT code", "energy_above_hull_meV_per_atom": 7, "magnetic_order": "none"}, "notes_on_the_results": {"notes": ["VASP then ran HSE06 on four of the defect's structures and on the perfect cell, with the atoms held. Those are the states that were stable in r²SCAN or might become so, and the hybrid hasn't tested any other charge. The valence-band top is the perfect cell's highest level, moved by r²SCAN's step from its k-point to the true top, and the gap of 2.0 eV is HSE06's by our DFT code.", "As the Fermi level rises through the gap, the defect's charge goes from +1 to 0, then −1. (+1/0) lies 0.60 eV above the valence-band top and 1.40 eV below the conduction-band bottom. (0/−1) lies 0.76 eV above the valence-band top and 1.24 eV below the conduction-band bottom.", "Counting from the valence-band top, the study from r²SCAN+rVV10's energies, in the same gap, has (+1/0) unsettled at 0.26 eV; (0/−1) at 0.97 eV. That study's energy at a charge of 0 isn't plain r²SCAN's, whose self-interaction tends to spread a carrier. The trapped hole's energy is taken from its orbital, as calculated in the same structure without that carrier.", "At a charge of +1, it has 3 Se at 2.33 to 2.44 Å, where As had 3 Se at 2.32 to 2.46 Å. At a charge of 0, with one unpaired electron and 79% of the atoms' spin on three Se, it has 2 Se at 2.31 to 2.40 Å, where As had 3 Se at 2.32 to 2.46 Å (of which 1 Se is now 3.16 Å away). At a charge of −1, it has 2 Se at 2.34 to 2.42 Å, where As had 3 Se at 2.32 to 2.46 Å (of which 1 Se is now 3.56 Å away), and lies 0.7 Å off the site.", "With self-interaction taken out, the study in r²SCAN traps a hole 0.97 eV from the valence-band top, at a charge of 0. Methods can differ by half an eV or more on such a carrier, even on one structure.", "The charge 0 is stable by only 0.08 eV, which is within this method's error, so it may not be stable at all.", "The remaining notes are on the crystal's structure and ground state.", "The crystal lies 7 meV per atom above another structure of this formula, a measured one (COD 2208447) in space group P2_1/c."]}, "run_times": {"this_property": ["Our DFT code, r²SCAN single point (32 atoms, 12 k-points): 24 s on 4 vCPUs (AMD EPYC).", "Our DFT code, r²SCAN single point (32 atoms, 40 k-points): 21 s on 16 vCPUs (AMD EPYC).", "Our DFT code, r²SCAN single point with band energies, 3 runs (32 atoms): from 23 s (12 k-points, bands at 18 k-points) to 31 s (12 k-points, bands at 39 k-points) on 16 vCPUs, summing to 80 s.", "Our DFT code, HSE06 single point with band energies (32 atoms, 6 k-points, bands at 2 k-points): 4.2 min on 32 vCPUs (Intel Xeon).", "Our DFT code, r²SCAN DFPT Γ-point phonons, permittivity and Born charges with their ground state (32 atoms, 18 k-points, further k-points of its own for the field's response): 8.1 min on 16 vCPUs (Intel Xeon).", "pydefect, finite-size charge corrections, 20 runs: 2 to 4 s each on 4 vCPUs (AMD EPYC), summing to 55 s.", "Its runs, timed or not, include those on the perfect crystal, and the semilocal search for the defect's structures."]}}